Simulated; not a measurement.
{"formula": "TlNdSe2", "space_group": "R-3m", "property": "large polarons", "method": {"name": "r²SCAN+rVV10, by Fröhlich's model and Feynman's solution of it, from the band masses, the Born charges and the vibrations at Γ, with the response to a field in r²SCAN", "program": "our DFT code", "known_error": "In our tests on six simple semiconductors and halides, the electrons' coupling lay within 20% of the value that follows from measurements in five (listed by Devreese, arXiv:cond-mat/0004497) and was half of it in CuCl (whose measured phonon we took from memory), and holes, edges of d or f bands and compounds of Pb, Bi or Po weren't tested; none of those tests used our PAW files with 4f in the core."}, "notes": ["Spin–orbit coupling is left out. Where an edge is made of the levels of Tl or Se, other than s levels, it can change that carrier's mass severalfold, and the other values change with the mass.", "With 4f held in the core, the band edges are those of the other electrons, and the real crystal may have a 4f level between them.", "Masses are in electron masses, at the polar phonons' energy from each band edge, and α is the Fröhlich coupling. The model leaves out short-range forces, which can trap a carrier whatever its α.", "Here k is in the reciprocal vectors of the cell that is given.", "The remaining notes are on the crystal's structure and ground state.", "Nd is calculated as trivalent, with its 4f electrons held in the core, so their moment and levels are left out. Its PAW file is pslibrary's, regenerated with an added f projector that was set by agreement with VASP.", "The gap in r²SCAN+rVV10 is typically 20 to 30% too narrow, by our tests.", "The ground state's values with spin–orbit coupling are our DFT code's without it, plus the changes that VASP finds in r²SCAN, since our DFT code can't add it with our PAW files that hold 4f electrons in the core."], "caution": "Some of these results are doubtful; see the notes after them.", "values": {"electron_frohlich_coupling": 2.17, "electron_polaron_binding_meV": 44, "electron_polaron_mass_m_e": 1.2, "hole_frohlich_coupling": 1.19, "hole_polaron_binding_meV": 24, "hole_polaron_mass_m_e": 0.33, "mean_longitudinal_polar_phonon_meV": 20}, "structure": {"cell": {"a": 4.277, "c": 23}, "sites": [["Tl", "3a", 0, 0, 0], ["Nd", "3b", 0, 0, 0.5], ["Se", "6c", 0, 0, 0.2379]], "relaxed_in": "r²SCAN+rVV10", "starting_structure": "a calculated one from the Materials Project"}, "ground_state": {"method": "r²SCAN+rVV10", "program": "our DFT code", "energy_above_hull_meV_per_atom": 0, "magnetic_order_without_4f_moments": "none"}, "notes_on_the_results": {"notes": ["ε∞ is 7.49 and ε₀ is 21.0, and 1/ε∞ − 1/ε₀, as a mean over directions, is 0.0858. The longitudinal polar modes that screen most lie between 10 and 24 meV.", "Electrons, at the zone-boundary point k = (0, 0.5, 1): the conductivity mass is 0.67, and α uses ⟨√m⟩² = 0.89. Summed over the polar modes, α is 2.17, and with a mean phonon of 20 meV the length √(ħ/2mω) is 14.8 Å. The polaron is bound by 43.9 meV, and its mass is 1.2. With the band's anisotropy, the coupling is taken to add to the polaron's mass as α = 2.91 would in a round band. By direction and band, the masses run from about 0.29 to 3.0 or more, so one mass stands for them only roughly.", "Holes, at the zone-boundary point k = (0, 0, 1.5): the conductivity mass is 0.27, and α uses ⟨√m⟩² = 0.28. Summed over the polar modes, α is 1.19, and with a mean phonon of 20 meV the length √(ħ/2mω) is 26.3 Å. The polaron is bound by 24.2 meV, and its mass is 0.33.", "With so narrow a calculated gap, ε∞ and a light band's mass can be far off, and the polarons' values with them."]}, "run_times": {"this_property": ["Our DFT code, r²SCAN+rVV10 finite-difference Γ-point phonons with their ground state (4 atoms, 196 k-points): 56 s on 16 vCPUs (AMD EPYC).", "Our DFT code, r²SCAN DFPT permittivity and Born charges with their ground state (4 atoms, 196 k-points, 256-point k-mesh for the field's response in a reduced basis, 2,160-point k-mesh for the sum of the electric susceptibility): 4.0 min on 4 vCPUs (AMD EPYC).", "Our DFT code, r²SCAN+rVV10 single point with band energies, 2 runs (4 atoms, 81 k-points): 8 s (bands at 98 k-points) and 8 s (bands at 56 k-points) on 4 vCPUs (AMD EPYC).", "Together these used 32 vCPU-minutes."]}}